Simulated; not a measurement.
{"formula": "MnBr2·4H2O", "space_group": "P2_1/c", "property": "orbital make-up of the electronic states", "method": {"name": "r²SCAN+U+rVV10 (U = 1.7 eV on Mn), with Löwdin's projections of the states", "program": "our DFT code", "known_error": "In our tests on eleven compounds of Cr to Ni, VASP's U, which acts on other orbitals than our DFT code's, gave the d states 1 to 9 points more of the valence edge, in one made the lowest empty state another band's, and moved the d states' centre up by up to 0.4 eV and the anion's p down by up to 0.6 in the five where those were compared, while another choice of orbitals often changes a share by 10 to 60% of itself."}, "notes": ["Our DFT code projects the states on free atoms' orbitals, made orthogonal by Löwdin's method, and our own script averages over energy, so counts and shares are approximate.", "A shell's centre is the mean energy of the middle 80% of its filled states, over all its element's atoms, and its marks are the means around their 10% and 90% points. Its count includes its share of the bonds, so a formally empty shell has one too.", "What a shell has below the lowest energy that is counted, as in the 2s bands of N, O and F, is left out, so its count can be short.", "Energies are from the valence-band top, and states are counted down to −12 eV. A shell may have gaps between its marks, so its centre is a mean and needn't be a level. Weight in a distant band can pull a mark far out, and the centre too.", "The U lowers the filled states of the shell that it acts on and raises the empty ones, so these figures depend on its size.", "The shares of the highest filled and the lowest empty state are means over any states that are degenerate with them. Those within 0.3 eV can differ, since a flatter band nearby can outweigh that state.", "These states are calculated without spin–orbit coupling, which would split Br 4p.", "The remaining notes are on the crystal's structure and ground state.", "In our tests on oxides of divalent Mn or Ni, the gap in r²SCAN with a U was mostly too narrow, by up to 1.8 eV.", "r²SCAN+U+rVV10 can choose the wrong magnetic order, or give one to a crystal that really has none."], "caution": "Some of these results are doubtful; see the notes after them.", "structure": {"cell": {"a": 6.191, "b": 9.552, "c": 12.159, "beta": 110.38}, "sites": [["Mn", "4e", 0.2524, 0.1602, 0.2384], ["O", "4e", 0.0414, 0.6134, 0.1994], ["O", "4e", 0.1681, 0.5326, 0.6402], ["O", "4e", 0.4769, 0.7235, 0.3309], ["O", "4e", 0.4875, 0.0211, 0.3666], ["H", "4e", 0.0089, 0.6495, 0.1195], ["H", "4e", 0.0134, 0.5696, 0.6024], ["H", "4e", 0.0617, 0.513, 0.1906], ["H", "4e", 0.2714, 0.5786, 0.6068], ["H", "4e", 0.3209, 0.6878, 0.2888], ["H", "4e", 0.3795, 0.5463, 0.0658], ["H", "4e", 0.4881, 0.1956, 0.087], ["H", "4e", 0.4904, 0.5798, 0.8539], ["Br", "4e", 0.0363, 0.6902, 0.9375], ["Br", "4e", 0.3549, 0.1349, 0.8923]], "relaxed_in": "r²SCAN+U+rVV10 (U = 1.7 eV on Mn)", "starting_structure": "a calculated one from the Materials Project"}, "values": {"filled_shells": {"Mn 3d": {"electrons_per_atom": 5.2, "centre_eV": -2.2, "lower_mark_eV": -4.6, "upper_mark_eV": -0.2}, "O 2p": {"electrons_per_atom": 5.0, "centre_eV": -5.29, "lower_mark_eV": -8.5, "upper_mark_eV": -2.3}, "H 1s": {"electrons_per_atom": 0.4, "centre_eV": -7.95, "lower_mark_eV": -8.7, "upper_mark_eV": -4.2}, "Br 4p": {"electrons_per_atom": 5.6, "centre_eV": -1.43, "lower_mark_eV": -2.7, "upper_mark_eV": -0.6}}, "shares_within_0.3_eV_of_the_valence_band_top_percent": {"Mn 3d": 42, "Br 4p": 40, "O 2p": 14, "H 1s": 1, "the rest": 3}, "shares_within_0.3_eV_of_the_conduction_band_bottom_percent": {"H 1s": 41, "Br 4p": 2, "O 2p": 2, "Mn 3d": 1, "the rest": 55}, "shares_of_the_highest_filled_state_percent": {"Br 4p": 50, "Mn 3d": 37, "O 2p": 9, "H 1s": 1, "the rest": 3}, "shares_of_the_lowest_empty_state_percent": {"H 1s": 42, "O 2p": 1, "Br 4p": 1, "the rest": 56}}, "ground_state": {"method": "r²SCAN+U+rVV10", "program": "our DFT code", "energy_above_hull_meV_per_atom": 0, "magnetic_order": "antiferromagnetic", "kind_of_order_is_decided_in_this_method": false}, "notes_on_the_results": {"notes": ["The rest of the states lies in shells that aren't named, such as most elements' outer s, or in no orbital, as between the atoms. At the conduction-band bottom it is so large that the named shells are a poor description. Most metals' empty p shells aren't projected on, so their neighbours' counts and shares take in part of that weight.", "The remaining notes are on the crystal's structure and ground state.", "The magnetic order is undecided, since the lowest states are too close to rank with confidence.", "The gap depends on the order: in r²SCAN+U+rVV10 and on the same k-points, another state, with a net moment of 2.5 μB per formula unit, has a gap that is 0.22 eV narrower."]}, "run_times": {"this_property": ["Our DFT code, r²SCAN+U+rVV10 single point with density of states (60 atoms, 36 k-points, 270-point k-mesh for the density of states, spin-polarised): 24 min on 16 vCPUs (Intel Xeon)."]}}